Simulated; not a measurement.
{"formula": "C18H10Ca2CuO14", "space_group": "P-1", "property": "effective masses", "method": {"name": "r²SCAN+rVV10 without spin–orbit coupling or phonons, as the bare bands' conductivity masses, averaged over each edge's carriers at 300 K", "program": "The DFT code and BoltzTraP2 26.3.1", "known_error": "We have no test on magnets or on bands as narrow as its electrons' and holes', whose masses depend strongly on the functional, and whose real carriers often hop as small polarons."}, "notes": ["A carrier's mass is the harmonic mean over directions.", "The distance to the next band is the least at one k-point, among the states within 0.1 eV of the edge.", "A density-of-states mass is that of one band with both spins which would hold as many carriers.", "The moments are held in their order, which a real crystal may have lost at 300 K. Another order, even of nearly the same energy, can halve or double a heavy mass.", "Values are capped at 50 mₑ. A heavier mass is only rough, and the interpolation's noise can make it far too light.", "Coordinates of k are in the reciprocal axes of the conventional cell.", "The remaining notes are on the crystal's structure and ground state.", "r²SCAN binds monovalent Cu in oxides too weakly against divalent Cu and the metal, by about 0.1 eV for each Cu atom in our test against measurement. So it makes Cu₂O unstable against CuO and Cu, though the real one is stable.", "Without a U, the gap in r²SCAN+rVV10 of a compound with moments on an open d shell can be several times too narrow.", "r²SCAN+rVV10 can choose the wrong magnetic order, or give one to a crystal that really has none."], "caution": "Some of these results are doubtful; see the notes after them.", "structure": {"cell": {"a": 6.497, "b": 8.729, "c": 8.873, "alpha": 103.27, "beta": 110.47, "gamma": 92.68}, "sites": [["Ca", "2i", 0.3641, 0.206, 0.4122], ["Cu", "1a", 0, 0, 0], ["H", "2i", 0.0682, 1.0076, 0.6852], ["H", "2i", 0.1077, 0.8347, 0.6096], ["H", "2i", 0.1664, 0.3267, 0.7251], ["H", "2i", 0.3055, 0.5807, 0.2312], ["H", "2i", 0.3355, 0.8329, 0.8753], ["C", "2i", 0.1845, 0.292, 0.0309], ["C", "2i", 0.2099, 0.4377, 0.8212], ["C", "2i", 0.229, 0.4388, 0.9823], ["C", "2i", 0.2524, 0.5792, 0.7827], ["C", "2i", 0.268, 0.5722, 0.6169], ["C", "2i", 0.2904, 0.5817, 0.1058], ["C", "2i", 0.3019, 0.7226, 0.9043], ["C", "2i", 0.3219, 0.7235, 0.0662], ["C", "2i", 0.3754, 0.8746, 0.1978], ["O", "2i", 0.0057, 0.0993, 0.3738], ["O", "2i", 0.1084, 0.161, 0.9157], ["O", "2i", 0.2151, 0.3035, 0.1795], ["O", "2i", 0.2709, 0.4392, 0.5287], ["O", "2i", 0.301, 0.9988, 0.1558], ["O", "2i", 0.2884, 0.7025, 0.578], ["O", "2i", 0.4905, 0.8829, 0.3459]], "relaxed_in": "r²SCAN+rVV10", "starting_structure": "a measured one from the Crystallography Open Database"}, "values": {"electron_mass_mₑ": "over 50", "electron_masses_by_direction_mₑ": {"at 16° from the normal to the bc plane": "over 50", "at 16° from c": "over 50", "at 17° from the normal to the ac plane": "over 50"}, "electron_density_of_states_mass_mₑ": 15, "effective_density_of_conduction_states_at_300_K_per_cm3": 1.4e+21, "conduction_bottom_at": "zone-boundary point k = (0.5, 0, −0.5)", "distance_to_the_next_conduction_band_of_its_spin_eV": 1.22, "distance_to_the_conduction_bottom_of_the_other_spin_eV": 1.22, "hole_mass_mₑ": 21, "hole_masses_by_direction_mₑ": {"at 13° from [1−10]": 10, "at 19° from the normal to the ab plane": 27, "at 24° from [11−1]": "over 50"}, "hole_density_of_states_mass_mₑ": 8.6, "effective_density_of_valence_states_at_300_K_per_cm3": 6.4e+20, "valence_top_at": "near k = (0.24, 0.32, 0.22)", "distance_to_the_next_valence_band_of_its_spin_eV": 0.21, "distance_to_the_valence_top_of_the_other_spin_eV": 0.25}, "ground_state": {"method": "r²SCAN+rVV10", "program": "dft", "energy_above_hull_meV_per_atom": 148, "magnetic_order": "ferromagnetic", "kind_of_order_is_decided_in_this_method": false}, "notes_on_the_results": {"notes": ["Electrons, whose edge lies at the zone-boundary point k = (0.5, 0, −0.5): 160 mₑ at 16° from the normal to the bc plane, 460 at 16° from c and 780 at 17° from the normal to the ac plane, with a harmonic mean of 300. Their density-of-states mass, that of one band with both spins which would hold as many carriers as all their valleys do, is 14.8 mₑ. At the edge's own wavevector, the next band of its spin lies 1.25 eV higher. Among the states within 0.1 eV of the edge, that vertical distance falls to about 1.22 eV. The other spin's edge lies about 1.22 eV higher.", "Holes, whose edge lies at a point near k = (0.24, 0.32, 0.22): 10.4 mₑ at 13° from [1−10], 27.3 at 19° from the normal to the ab plane and 95 at 24° from [11−1], with a harmonic mean of 21.0. Their density-of-states mass, that of one band with both spins which would hold as many carriers as all their valleys do, is 8.64 mₑ. At the edge's own wavevector, the next band of its spin lies 0.40 eV lower. Among the states within 0.1 eV of the edge, that vertical distance falls to about 0.21 eV. The other spin's edge lies about 0.25 eV lower.", "HSE06 puts the conduction bottom at zone-boundary point k = (0.5, 0.5, −0.5), so the electrons' masses may differ from these.", "HSE06 puts the valence top at zone-boundary point k = (0.5, 0.5, −0.5), so the holes' masses may differ from these.", "The gap of these bands, 1.83 eV, is well under HSE06's, 3.58, but HSE06 can overstate the gaps of such compounds, so either may be the nearer.", "The remaining notes are on the crystal's structure and ground state.", "The magnetic order is undecided, since the lowest states are too close to rank with confidence."]}, "run_times": {"this_property": ["r²SCAN+rVV10 single point with band energies, 5 runs (45 atoms, 120 k-points, spin-polarised): from 77 s (bands at 68 k-points) to 2.1 min (bands at 320 k-points) on 16 vCPUs, summing to 8.4 min.", "BoltzTraP2, band interpolation and Boltzmann transport (45 atoms, 7 bands, 218 irreducible k-points): 4 s on 4 vCPUs (AMD EPYC).", "Together these used 2.3 vCPU-hours."]}}